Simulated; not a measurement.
{"step": "RuCp2* + H* → Ru(Cp)* + CpH*", "abbreviations": {"CpH": "cyclopentadiene, C5H6", "Cp": "cyclopentadienyl, C5H5"}, "face": "Ru(10-11)", "about": "Part of a network of reactions for the thermal atomic layer deposition of Ru on itself. The slab was cut from the crystal at rev-vdW-DF2's lattice (a = 2.711, c = 4.276 Å), and is 6.5 Å thick, with its lowest 50% of atoms held. In rev-vdW-DF2 its surface energy is 10% above that of the lowest face that was tried, (0001). In rev-vdW-DF2's tests of this slab with Cl, CO and an adatom, a finer k-mesh than the energies' moved an energy of adsorption by up to 0.02 eV (1.0%), a wider cell (where the site was the same) by 0.008 eV (0.4%), and more held layers by 0.09 eV (4.8%), where the percentages are of those energies' mean size.", "method": "Plane-wave PAW DFT in our DFT code. rev-vdW-DF2 made the structures and vibrations, from starts that learned potentials proposed, and r²SCAN+rVV10, optB88-vdW and RPBE are single points on those structures. optB88-vdW is close kin to rev-vdW-DF2, so their agreement shows little, and RPBE has no dispersion, so it binds large fragments too weakly. A star marks what is adsorbed. Each fragment is alone in its cell on a clean face, where a film that grows is crowded and rough. Energies are electronic, with no zero-point energy unless they say so. The slab is Ru96, with its lowest 48 atoms held, in a cell of 1.59 nm² by 27.5 Å, with a dipole correction. Its k-mesh is 2×2 shifted for structures and 2×2 shifted for energies, which are extrapolated from a Gaussian smearing of 0.2 eV. Each energy had a search for lower electronic states. rev-vdW-DF2's also tested for a magnet, and the other methods have spin only where it found one. Wavenumbers are with the slab held still, so by the reduced mass the stretch of a bond to one of its atoms is too low, by up to about half where that atom is much the lighter. Reactants and products are each at their lowest found, and apart, from runs that aren't among those timed here. For a metal complex that any cycle doses, a whole silane, H2, O2, O3 and N2O, that is only among the forms in which it lands from the gas. Atoms count as bonded within 1.22 times the sum of their covalent radii plus 0.1 Å, and hollows of different stacking aren't told apart.", "search": "The learned potential PET-MAD began 64 scans, and refined the lowest, which it also tried at 24 other places. Another learned potential climbed from 32 copies of the lowest tops. DFT tried 2 of the lowest paths, and a lower one may exist. Moves between sites and conformers are taken to be faster than the step. One calculator jumped between all these structures, which is the likely cause of any warning on its trajectory's energy.", "known_errors": ["Against 15 barriers of small molecules on Ru, Rh, Ir and NiAl, derived from measurements (three are those of functionals that match molecular beams, one of them RPBE), the mean absolute error was 0.41 eV (46% of the mean size) in rev-vdW-DF2, 0.50 (55%) in r²SCAN+rVV10, 0.35 (39%) in optB88-vdW and 0.16 (18%) in RPBE. On average rev-vdW-DF2 put the 7 from the gas 0.56 eV (77%) too low, the 5 splittings on the surface 0.29 eV (31%) too low and the 3 recombinations 0.28 eV (22%) too high. In rev-vdW-DF2, 29 differences between them of over 0.2 eV (0.87 on average) were 58% off, and 86% had the right sign. So rev-vdW-DF2 missed our pass mark (0.2 eV and 25%, with differences under 50% off and 85% right in sign). RPBE met it. Trends between faces are barely tested. No measured case had a halogen, a precursor or a large ligand, or was on Mo or a silicide.", "In all 26 whole reactions that were checked against tabulated enthalpies (of metal halides, carbonyls and RuO₄), all four methods put the way from the gaseous precursor to the film too far uphill, by a mean 1.6 to 1.9 eV a molecule (47% to 57% of the mean size). Their spread doesn't show this error, and how it's shared among the steps is unknown.", "A random 162 steps were searched again on PET-MAD alone, about three times as hard and from another seed. In rev-vdW-DF2 its top was over 0.1 eV lower (about 14% of a typical barrier) in 24, and that much higher in 11. Only 10 of the lower ones were converged saddles that lead to the products, and those were at most 0.5 eV lower.", "As a test of the program alone, VASP made r²SCAN+rVV10 single points on the same structures for 1099 steps of smaller fragments without spin. Its barriers differed from our DFT code's by a mean 0.004 eV (0.6% of their mean size), and by at most 0.03."], "outcome": "On the lowest proposed path DFT couldn't converge this step's saddle, so the barrier is only an estimate, which may be too high or too low. The top is no stationary point: DFT relaxed it with its reacting coordinates held where PET-MAD's path was highest, and with springs on any other bond within the adsorbate that was about to part. Its distances from the slab were held too, as a first relaxation slid away from that point or was otherwise unsound. ", "reaction_energy_eV": {"rev-vdW-DF2": -2.39, "r²SCAN+rVV10": -2.52, "optB88-vdW": -2.37, "RPBE": -1.79, "range": "0.73 eV, 32% of their mean size (0.15 eV without RPBE)", "signs": "agree"}, "in_rev-vdW-DF2": {"apart": {"RuCp2*": "C to 1 Ru (×5)", "H*": "H to 3 Ru", "Ru(Cp)*": "Ru to 4 Ru", "CpH*": "C to 2 Ru (×2); C to 1 Ru (×2); H to 1 Ru"}, "at_the_top": {"bonds_to_the_slab_Å": {"C12–Ru(s)": [2.22, 2.36], "C14–Ru(s)": [2.29, 2.31], "C16–Ru(s)": [2.26, 2.38], "C18–Ru(s)": [2.17], "C20–Ru(s)": [2.25], "H22–Ru(s)": [1.86, 1.89, 1.9]}, "own_bonds_Å": {"Ru1–C2": 2.21, "Ru1–C4": 2.23, "C2–C4": 1.43, "Ru1–C6": 2.13, "C4–C6": 1.44, "Ru1–C8": 2.15, "C6–C8": 1.44, "Ru1–C10": 2.17, "C2–C10": 1.44, "C8–C10": 1.43, "Ru1–C12": 2.28, "C12–C14": 1.51, "C14–C16": 1.5, "C16–C18": 1.46, "Ru1–C20": 2.16, "C12–C20": 1.49, "C18–C20": 1.47}, "bader_charge_e": -0.56, "bader_charges_e": {"Ru1": 0.55, "C2": -0.09, "C4": -0.08, "C6": -0.09, "C8": -0.09, "C10": -0.09, "C12": -0.29, "C14": -0.19, "C16": -0.17, "C18": -0.1, "C20": -0.29}, "work_function_eV": {"clean": 5.2, "with_it": 3.93}, "d_band_centre_of_the_bonded_atoms_when_clean_eV": -1.38, "largest_move_of_a_slab_atom_Å": 0.16, "wavenumbers_cm-1": "91i 31 35 57 80 87 106 139 176 294 318 340 380 389 399 460 496 536 547 571 659 690 716 740 777 788 792 796 798 809 826 840 848 865 868 900 915 922 971 977 989 1019 1037 1040 1095 1136 1162 1192 1213 1240 1270 1278 1331 1344 1387 1401 2640 2850 2937 3048 3082 3123 3132 3138 3148 3156"}}, "notes": ["RuCp2* is taken as it lands from the gas, with no full bond from its Ru to the slab. A form with one may be much lower, and may be the one in which it lands on another face.", "Whatever has over nine atoms other than H is in a wider cell than the rest. Each energy is taken against its own cell's clean slab."], "run_times": ["a search for a fragment's poses with the learned potential PET-MAD (117 atoms): 1,243 s on 16 vCPUs (AMD EPYC).", "a search for a step's saddles with the learned potential PET-MAD (118 atoms): 6,506 s on 16 vCPUs (Intel Xeon).", "rev-vdW-DF2 search for a saddle and its ends in our DFT code, with the learned potential PET-MAD choosing the steps (118 atoms): 18,871 s on 16 vCPUs (Intel Xeon).", "rev-vdW-DF2 relaxation of a slab in our DFT code (96 atoms): 107 s on 16 vCPUs (Intel Xeon).", "rev-vdW-DF2 single point on a slab in our DFT code, with a search for lower electronic states, 3 runs (96 to 118 atoms): 41 to 691 s each on 16 vCPUs (AMD EPYC).", "r²SCAN+rVV10 single point on a slab in our DFT code, with a search for lower electronic states, 2 runs (96 to 118 atoms): 284 to 447 s each on 16 vCPUs (AMD EPYC).", "optB88-vdW single point on a slab in our DFT code, with a search for lower electronic states, 2 runs (96 to 118 atoms): 58 to 226 s each on 16 vCPUs (AMD EPYC, Intel Xeon).", "RPBE single point on a slab in our DFT code, with a search for lower electronic states, 2 runs (96 to 118 atoms): 48 to 294 s each on 16 vCPUs (AMD EPYC, Intel Xeon).", "searches for saddles and their ends with a learned potential, and not DFT (118 atoms): 40 s on one shared H100.", "rev-vdW-DF2 relaxation of a held top in our DFT code, with the learned potential PET-MAD choosing the steps (118 atoms): 250 s on 16 vCPUs (AMD EPYC).", "rev-vdW-DF2 force constants of an adsorbate by finite differences in our DFT code, 4 runs (118 atoms): 1,638 to 2,676 s each on 16 vCPUs (AMD EPYC, Intel Xeon)."]}